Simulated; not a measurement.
{"reaction": "[In(C₂H₈N₂)₂(H₂O)₂]³⁺ + C₂H₈N₂ ⇌ [In(C₂H₈N₂)₃]³⁺ + 2 H₂O", "what": "Binding of C₂H₈N₂, to give In(III) with 3 × ethylenediamine, at a net charge of +3", "ligand": {"name": "ethylenediamine", "as_a_neutral_molecule": "C₂H₈N₂", "SMILES_without_its_movable_protons,_and_with_its_donors_numbered": "[NH2:1]CC[NH2:2]"}, "about": "An equilibrium in water at 25 °C and infinite dilution, of the sort that decides what wet etches, cleans and polishes dissolve and keep in solution. A complex here has one central atom, and is given in its lowest form found, with whatever number of bound waters that has. Ions and ligands are crossed to fill series, so many of these species would really precipitate, polymerise or react further, or form too slowly to be seen, and none of that is considered.", "series": ["Binding of C₂H₈N₂, to give M(III) with 3 × ethylenediamine, at a net charge of +3", "Binding of L, with a charge of 0, to give In(III) with 3 × L, at a net charge of +3", "Binding of C₂H₈N₂, to give In(III) with n × ethylenediamine, at a net charge of +3"], "method": {"solvent": "There are two models of the water, both inside a continuum. The fuller one gives each solute 12 explicit outer waters, beyond any that are bound to its centre. The other has no outer waters. The continuum has no hydrogen bonds, and hydrates small or highly charged ions too weakly, so without outer waters a reaction that neutralises charge is often too favourable by many powers of ten.", "structures": "The learned potential OrbMol-v2, with a cheap continuum and corrections from DFT, searched the number of bound waters, the donors, the protons' places, the shape and the conformation. The lowest forms were then relaxed in B3LYP-D4 by PySCF, in C-PCM water with SMD's radii, with def2-SVP on H to F, def2-TZVP on heavier atoms (less the main groups' f functions), and diffuse functions on N, chalcogens and halogens. They were ranked by their free energy in ωB97M-V, the main method, less 8 kJ/mol for each bound water, which is our estimate of its gain from outer waters. The lowest was given outer waters, as were any close second and any likely form with one or two more bound waters, which may last only among outer ones. The lowest of those was then taken, by that method and the potential's vibrations, or by DFT's own where those were in doubt. It's used in every method. The model with no outer waters uses the form from which that cluster was begun, which needn't be its own lowest. Except under its clusters, a species is described below as it is with no outer waters.", "outer_waters": "The learned potential searched about 250 arrangements of the outer waters on that form, and B3LYP-D4 relaxed the whole of the likeliest cluster in which the solute keeps its protons and ligands. Its vibrations are from one-sided differences of DFT's forces, less the potential's estimate of their anharmonic error. A solute X has the chemical potential of X(H₂O)₁₂, less that of (H₂O)₁₂ at a twelfth of the liquid's concentration. One minimum so stands for the liquid's many arrangements. Bound waters may come off as it relaxes, which leaves more than 12 outer ones, and those further ones are subtracted at water's own chemical potential. The solute's conformation isn't searched again among the waters, so it may keep an inner hydrogen bond that they would really open. A free ligand, or an ion with only water's ligands, usually has the mean of two or three independent searches. Any CCSD(T) value with outer waters is ωB97M-V's, plus what CCSD(T) changes in the reaction without them, in which each proton is for this counted as H₃O⁺ less H₂O. There is none if a species has another form among the waters.", "free_energies": "All methods share the terms for nuclear motion: a rigid rotor with B3LYP-D4's unscaled harmonic vibrations, from differences of its forces, with Grimme's free-rotor entropy for modes under about 100 cm⁻¹. Small imaginary wavenumbers, which waters' nearly free turns often give, count as real. The terms include the spin's multiplicity and the symmetry number, which for a complex and its clusters is that of its donors on the nearest ideal polyhedron, halved if it's chiral and its ligand isn't. A linear complex has the whole molecule's, if that is larger. Other forms, conformers and orbital degeneracy aren't counted. Solutes are at 1 mol/L, and water is the pure liquid.", "energies": "Final energies are single points by PySCF, in the def2-TZVPD basis with density fitting, in SMD's continuum of water at 25 °C, with SMD18's radii for Br and I and at least 2 Å for each metal. Elements past Kr have def2's scalar-relativistic core potentials, and there is no other relativity, no spin–orbit coupling and no counterpoise correction. The second continuum is C-PCM, with 1.2 times the van der Waals radii (1.32 Å for H, and at least 2.4 Å for metals) and no surface tensions. The values in a vacuum are on the same structures. There most ions with two or more negative charges don't bind their last electrons, which only the basis holds in.", "water": "With outer waters, a water molecule's chemical potential is the step from (H₂O)₁₂ to (H₂O)₁₃, by the means of about 16 searches of each. Without them, it's that of one molecule in the continuum, at 55.34 mol/L.", "properties": "Charges, spins and Wiberg's bond orders are of ωB97M-V's orbitals in SMD, in intrinsic atomic orbitals that are built on the free atoms' Hartree–Fock orbitals. The frontier levels are that calculation's too, where the lowest empty one is often a diffuse state, and the dipole is about the centre of mass.", "tests": "Of 464 species that were searched again with twice the starts, 13 came out over 14 kJ/mol lower with outer waters, which is 2.5 powers of ten in a constant, and 13 as much higher. The largest fall was 25 kJ/mol. Of 925 searches of outer waters on ions that had several, 1 ended over 25 kJ/mol above their middle one, or the lower of two. Such a stray is left out, but wouldn't be noticed in a complex with a ligand, which nearly always has only one. In 189 reactions with no outer waters, ωB97M-V/def2-QZVPPD was 2.9 kJ/mol from the main method on average (4.2% of their free energies' mean size). In 189 reactions with no outer waters, ωB97M-V by Psi4 was 0.9 kJ/mol from the main method on average (1.3% of their free energies' mean size).", "runs": "The runs below include those on rival forms, whose warnings needn't apply to the forms that are used."}, "doubts": ["Some of these results are doubtful; see the notes after them."], "results": [{"model": "with 12 outer waters", "equation": "[In(C₂H₈N₂)₂(H₂O)₂]³⁺ + C₂H₈N₂ ⇌ [In(C₂H₈N₂)₃]³⁺ + 2 H₂O", "known_error": "Against 553 binding constants that were measured, or follow from measured constants, ωB97M-V's values with 12 outer waters were 2.5 powers of ten off on average (50% of their mean size), with a mean error of +1.8. The other methods' average misses were: PBE0-D3(BJ) 3.3, r²SCAN-D4 2.9, CCSD(T) 2.5 (on 131). Between like-charged cases that differ only in the ion or the ligand, the 2741 changes were off by 67% of their measured mean size, and 92% of the 1754 of a power of ten or more had the right sign. Within one oxidation state, the 2708 changes were off by 67% of their measured mean size, and 92% of the 1736 of a power of ten or more had the right sign. The check of ωB97M-V, whose marks were 2 powers of ten, 50% and 85%, was missed. For the 172 with a ligand that we class, like this one, as binding by two donors, the mean error was +2.3, with a standard deviation of 1.8. For the 17 with this ion, the mean error was +0.4, with a standard deviation of 2.4. For the 21 with this ligand, the mean error was +2.8, with a standard deviation of 1.6. Too few have this case's charges to give an error for those.", "scatter": "Independent searches of one solute's outer waters scatter by about 6 kJ/mol, which here is a standard deviation of about 1.5 in the value.", "log₁₀ K of binding": {"ωB97M-V": 6.0, "PBE0-D3(BJ)": 7.3, "r²SCAN-D4": 4.8}, "agreement": "The 3 methods agree in sign, and span 2.5, or 42% of ωB97M-V's value. They share the structures and the model of the water, whose errors aren't in that spread."}, {"model": "with no outer waters", "equation": "[In(C₂H₈N₂)₂(H₂O)₂]³⁺ + C₂H₈N₂ ⇌ [In(C₂H₈N₂)₃]³⁺ + 2 H₂O", "known_error": "Against 553 binding constants that were measured, or follow from measured constants, ωB97M-V's values with no outer waters were 9.3 powers of ten off on average (185% of their mean size), with a mean error of +9.3. The other methods' average misses were: PBE0-D3(BJ) 10.0, r²SCAN-D4 10.1, LC-ωPBE-D3(BJ) 10.4, CCSD(T) 9.1 (on 188). Between like-charged cases that differ only in the ion or the ligand, the 2741 changes were off by 121% of their measured mean size, and 93% of the 1754 of a power of ten or more had the right sign. Within one oxidation state, the 2708 changes were off by 120% of their measured mean size, and 93% of the 1736 of a power of ten or more had the right sign. The check of ωB97M-V, whose marks were 2 powers of ten, 50% and 85%, was missed. For the 172 with a ligand that we class, like this one, as binding by two donors, the mean error was +9.8, with a standard deviation of 4.6. For the 17 with this ion, the mean error was +11.2, with a standard deviation of 5.1. For the 21 with this ligand, the mean error was +5.5, with a standard deviation of 1.2. Too few have this case's charges to give an error for those.", "log₁₀ K of binding": {"ωB97M-V": 12.8, "PBE0-D3(BJ)": 14.1, "r²SCAN-D4": 12.5, "LC-ωPBE-D3(BJ)": 15.2}, "agreement": "The 4 methods agree in sign, and span 2.7, or 21% of ωB97M-V's value. They share the structures and the model of the water, whose errors aren't in that spread.", "in_another_continuum": {"ωB97M-V in C-PCM": 17.5}}], "free_energy's_parts_kJ_per_mol": {"ωB97M-V energy in a vacuum": -154.0, "ωB97M-V SMD solvation": 78.3, "B3LYP-D4 nuclear motion, with spin and symmetry": 2.5, "total with no outer waters": -73.1, "ωB97M-V change to the model with outer waters": 39.0, "total with 12 outer waters": -34.2}, "species": [{"species": "[In(C₂H₈N₂)₂(H₂O)₂]³⁺", "spin": "singlet", "coordination_number": 6, "shape": "octahedral", "opposite_each_other": ["H₂O and amine N of C₂H₈N₂", "H₂O and amine N of C₂H₈N₂", "amine N of C₂H₈N₂ and amine N of C₂H₈N₂"], "bonds_to_the_centre": [{"donor": "amine N of C₂H₈N₂", "B3LYP-D4_lengths_Å": [2.252, 2.255, 2.27, 2.272], "ωB97M-V_bond_orders": [0.38, 0.39, 0.38, 0.37]}, {"donor": "H₂O", "B3LYP-D4_lengths_Å": [2.286, 2.288], "ωB97M-V_bond_orders": [0.28, 0.28]}], "ωB97M-V_charges_e": {"In": 1.55, "C₂H₈N₂, on average": 0.55, "H₂O, on average": 0.17}, "most_positive_proton": {"on": "O", "ωB97M-V_charge_e": 0.439, "B3LYP-D4_bond_length_Å": 0.973}, "ωB97M-V_levels_eV": {"highest filled": -10.965, "lowest empty": 0.158}, "ωB97M-V_dipole_D": 3.74, "ωB97M-V_SMD_solvation_energy_kJ_per_mol": -1723.9, "B3LYP-D4_zero_point_energy_kJ_per_mol": 735.7, "symmetry_number": 1.0, "searched": {"relaxations by the learned potential": 528, "constitutions ranked by DFT": 41, "forms that DFT began to relax": 12}, "other_forms": [{"form": "[In(C₂H₈N₂)(C₂H₉N₂)(OH)(H₂O)₂]³⁺", "spin": "singlet", "shape": "octahedral", "donors": {"amine N of C₂H₉N₂": 1, "amine N of C₂H₈N₂": 2, "H₂O": 2, "OH": 1}, "the_ligands'_movable_protons_are_on": {"amine N": 1}, "free_energy_above_it_with_no_outer_waters_kJ_per_mol": {"ωB97M-V": 19.1, "PBE0-D3(BJ)": 16.3, "r²SCAN-D4": 11.2, "LC-ωPBE-D3(BJ)": 21.1}}], "forms_compared_with_outer_waters": {"about": "Each is from its own search, and as DFT left it. Their free energies are by ωB97M-V and the learned potential's vibrations, and are unsure by about 10 kJ/mol. ", "forms": [{"form": "[In(C₂H₈N₂)₂(H₂O)₂]³⁺", "spin": "singlet", "shape": "octahedral", "donors": {"amine N of C₂H₈N₂": 4, "H₂O": 2}, "free_energy_kJ_per_mol": 0}, {"form": "[In(C₂H₈N₂)(C₂H₉N₂)(OH)(H₂O)₂]³⁺", "spin": "singlet", "shape": "octahedral", "donors": {"amine N of C₂H₉N₂": 1, "amine N of C₂H₈N₂": 2, "H₂O": 2, "OH": 1}, "the_ligands'_movable_protons_are_on": {"amine N": 1}, "free_energy_kJ_per_mol": 11}]}, "its_clusters_with_outer_waters": [{"hydrogen_bonds_given_to_the_outer_waters": 11, "hydrogen_bonds_taken_from_them": 2, "ωB97M-V_charge_on_them_e": 0.5, "B3LYP-D4_bonds_to_the_centre_Å": {"amine N of C₂H₈N₂": [2.256, 2.259, 2.271, 2.278], "H₂O": [2.258, 2.277]}, "ωB97M-V_chemical_potential_less_that_with_no_outer_waters_kJ_per_mol": -34.0}]}, {"species": "C₂H₈N₂", "spin": "singlet", "most_positive_proton": {"on": "N", "ωB97M-V_charge_e": 0.289, "B3LYP-D4_bond_length_Å": 1.022}, "ωB97M-V_most_negative_donor's_charge_e": -0.72, "ωB97M-V_levels_eV": {"highest filled": -8.885, "lowest empty": 1.43}, "ωB97M-V_dipole_D": 0.48, "ωB97M-V_SMD_solvation_energy_kJ_per_mol": -39.3, "B3LYP-D4_zero_point_energy_kJ_per_mol": 288.7, "symmetry_number": 2, "searched": {"relaxations by the learned potential": 132, "constitutions ranked by DFT": 1, "forms that DFT began to relax": 5}, "its_clusters_with_outer_waters": [{"hydrogen_bonds_given_to_the_outer_waters": 0, "hydrogen_bonds_taken_from_them": 2, "ωB97M-V_charge_on_them_e": -0.24, "ωB97M-V_chemical_potential_less_that_with_no_outer_waters_kJ_per_mol": 13.5}, {"hydrogen_bonds_given_to_the_outer_waters": 1, "hydrogen_bonds_taken_from_them": 2, "ωB97M-V_charge_on_them_e": -0.2, "ωB97M-V_chemical_potential_less_that_with_no_outer_waters_kJ_per_mol": 15.6}, {"hydrogen_bonds_given_to_the_outer_waters": 1, "hydrogen_bonds_taken_from_them": 2, "ωB97M-V_charge_on_them_e": -0.24, "ωB97M-V_chemical_potential_less_that_with_no_outer_waters_kJ_per_mol": 13.2}]}, {"species": "[In(C₂H₈N₂)₃]³⁺", "spin": "singlet", "coordination_number": 6, "shape": "octahedral", "bonds_to_the_centre": [{"donor": "amine N of C₂H₈N₂", "B3LYP-D4_lengths_Å": [2.294, 2.295, 2.296, 2.296, 2.297, 2.297], "ωB97M-V_bond_orders": [0.36, 0.36, 0.36, 0.36, 0.36, 0.36]}], "ωB97M-V_charges_e": {"In": 1.45, "C₂H₈N₂, on average": 0.52}, "most_positive_proton": {"on": "N", "ωB97M-V_charge_e": 0.344, "B3LYP-D4_bond_length_Å": 1.023}, "ωB97M-V_levels_eV": {"highest filled": -10.541, "lowest empty": 0.359}, "ωB97M-V_dipole_D": 0.01, "ωB97M-V_SMD_solvation_energy_kJ_per_mol": -1623.3, "B3LYP-D4_zero_point_energy_kJ_per_mol": 908.0, "symmetry_number": 3.0, "searched": {"relaxations by the learned potential": 308, "constitutions ranked by DFT": 23, "forms that DFT began to relax": 9}, "B3LYP-D4_harmonic_wavenumbers_cm⁻¹": "50 55 62 70 74 90 134 147 154 211 231 233 283 285 290 299 304 336 440 445 454 493 495 497 586 590 595 634 655 660 876 877 878 878 879 881 971 972 974 1016 1018 1019 1040 1041 1042 1080 1081 1084 1093 1093 1094 1139 1140 1143 1269 1270 1270 1306 1306 1307 1336 1337 1337 1385 1385 1386 1418 1418 1418 1453 1454 1454 1461 1462 1463 1577 1578 1580 1580 1581 1582 3067 3067 3068 3068 3068 3068 3123 3123 3123 3132 3132 3132 3471 3472 3472 3472 3473 3475 3542 3543 3543 3543 3543 3544", "B3LYP-D4_atoms_Å": "In 0.000 0.000 0.000; N 2.133 0.849 0.052; C 3.025 -0.137 0.704; C 2.329 -0.753 1.913; N 1.055 -1.384 1.498; H 2.463 1.067 -0.892; H 2.137 1.733 0.570; H 3.969 0.332 1.019; H 3.260 -0.918 -0.034; H 2.093 0.028 2.651; H 2.994 -1.487 2.391; H 0.458 -1.565 2.310; H 1.231 -2.294 1.062; N 0.372 -1.348 -1.819; C -0.312 -0.761 -2.994; C -0.116 0.751 -3.012; N -0.622 1.346 -1.753; H 0.041 -2.301 -1.646; H 1.380 -1.420 -1.989; H -1.383 -1.002 -2.915; H 0.069 -1.195 -3.930; H -0.629 1.182 -3.885; H 0.955 0.992 -3.091; H -1.643 1.424 -1.779; H -0.265 2.297 -1.633; N -0.815 1.384 1.639; C -2.025 0.765 2.228; C -2.892 0.161 1.128; N -2.112 -0.832 0.354; H -1.041 2.299 1.237; H -0.107 1.552 2.359; H -1.696 -0.021 2.924; H -2.609 1.504 2.797; H -3.220 0.948 0.432; H -3.787 -0.299 1.572; H -2.574 -1.044 -0.534; H -2.051 -1.717 0.866", "its_clusters_with_outer_waters": [{"hydrogen_bonds_given_to_the_outer_waters": 7, "hydrogen_bonds_taken_from_them": 0, "ωB97M-V_charge_on_them_e": 0.31, "B3LYP-D4_bonds_to_the_centre_Å": {"amine N of C₂H₈N₂": [2.27, 2.28, 2.291, 2.299, 2.299, 2.306]}, "ωB97M-V_chemical_potential_less_that_with_no_outer_waters_kJ_per_mol": 1.0}], "the_first_cluster's_B3LYP-D4_atoms_Å": "In 0.000 0.000 0.000; N 2.168 0.785 -0.056; C 3.005 -0.040 0.840; C 2.226 -0.406 2.101; N 0.979 -1.108 1.735; H 2.538 0.774 -1.009; H 2.169 1.768 0.250; H 3.930 0.488 1.117; H 3.285 -0.958 0.301; H 1.960 0.505 2.659; H 2.853 -1.033 2.753; H 0.360 -1.203 2.548; H 1.205 -2.067 1.440; N 0.357 -1.746 -1.452; C -0.183 -1.377 -2.777; C 0.099 0.094 -3.076; N -0.465 0.946 -2.011; H -0.080 -2.606 -1.094; H 1.362 -1.930 -1.512; H -1.269 -1.550 -2.757; H 0.246 -2.006 -3.571; H -0.323 0.356 -4.058; H 1.186 0.267 -3.118; H -1.490 1.002 -2.112; H -0.086 1.901 -2.047; N -0.685 1.704 1.383; C -1.833 1.205 2.168; C -2.831 0.527 1.235; N -2.181 -0.543 0.445; H -0.958 2.524 0.835; H 0.074 2.009 1.996; H -1.450 0.489 2.910; H -2.332 2.024 2.708; H -3.238 1.270 0.537; H -3.668 0.122 1.825; H -2.674 -0.661 -0.444; H -2.228 -1.439 0.950; O 1.630 -3.979 1.092; H 2.304 -4.452 0.583; H 0.770 -4.139 0.628; O 0.655 3.679 -1.649; H 1.275 3.700 -0.878; H 1.038 4.272 -2.312; O -0.578 -2.251 4.026; H -0.978 -2.206 4.925; H 0.135 -2.933 4.070; O -0.840 -4.092 -0.041; H -1.393 -3.774 0.718; H -1.221 -4.942 -0.310; O 0.001 4.922 1.986; H -0.379 4.435 2.733; H -0.645 4.807 1.250; O 1.402 -4.158 3.827; H 1.548 -4.143 2.849; H 2.251 -3.898 4.213; O -3.427 0.742 -2.128; H -3.635 1.635 -1.760; H -3.805 0.742 -3.019; O -2.210 -3.018 2.038; H -2.998 -3.453 2.396; H -1.649 -2.769 2.823; O -1.553 4.557 -0.315; H -0.790 4.284 -0.888; H -1.758 5.466 -0.582; O -3.881 3.203 -0.987; H -3.038 3.663 -0.757; H -4.353 3.825 -1.561; O 2.066 3.665 0.703; H 2.871 4.198 0.779; H 1.385 4.122 1.260; O -1.714 -2.129 6.560; H -2.656 -2.363 6.570; H -1.680 -1.245 6.960"}], "notes_on_the_results": {"doubts": ["C₂H₈N₂: In a cluster with outer waters: It has an imaginary wavenumber of 102i cm⁻¹, which was counted as real, so it may not be a minimum."]}, "run_times": ["a search by a learned potential (OrbMol-v2, with a cheap continuum), with single points and forces by B3LYP-D4 in C-PCM water in PySCF, 3 runs (40 to 49 atoms): 707 to 1,514 s each on 16 vCPUs (AMD EPYC).", "relaxation of the likeliest forms by B3LYP-D4 in C-PCM water, in PySCF, 4 runs (34 to 43 atoms): 294 to 1,173 s each on 16 vCPUs (AMD EPYC).", "a search by a learned potential (OrbMol-v2, with a cheap continuum), with single points by B3LYP-D4 in C-PCM water in PySCF, 2 runs (3 to 12 atoms): 18 to 60 s each on 8 vCPUs (AMD EPYC).", "relaxation of the likeliest forms by B3LYP-D4 in C-PCM water, in PySCF, 2 runs (3 to 12 atoms): 17 to 76 s each on 4 vCPUs (AMD EPYC).", "vibrations by B3LYP-D4 in C-PCM water, in PySCF, 2 runs (3 to 12 atoms): 5 to 132 s each on 4 vCPUs (AMD EPYC).", "def2-TZVPD single points in PySCF, in four functionals in SMD water, and in ωB97M-V also in C-PCM and a vacuum, 8 runs (3 to 31 atoms): 11 to 1,051 s each on 4 vCPUs (AMD EPYC).", "def2-TZVPD single points in PySCF, in four functionals in SMD water, and in ωB97M-V also in C-PCM and a vacuum, 9 runs (34 to 43 atoms): 706 to 1,548 s each on 8 vCPUs (AMD EPYC, Intel Xeon).", "vibrations by B3LYP-D4 in C-PCM water, in PySCF, 3 runs (31 to 34 atoms): 1,457 to 2,726 s each on 16 vCPUs (AMD EPYC).", "a search for forms with more bound waters by a learned potential (OrbMol-v2, with a cheap continuum), with single points by B3LYP-D4 in C-PCM water in PySCF, 2 runs (37 to 40 atoms): 81 to 103 s each on 8 vCPUs (AMD EPYC, Intel Xeon).", "a search of outer waters by a learned potential (OrbMol-v2, with a cheap continuum), 6 runs (48 to 73 atoms): 456 to 1,185 s each on 32 vCPUs (AMD EPYC, Intel Xeon).", "relaxation with outer waters by B3LYP-D4 in C-PCM water, in PySCF, 3 runs (67 to 73 atoms): 990 to 1,226 s each on 32 vCPUs (AMD EPYC).", "def2-TZVPD single points in PySCF, in three functionals in SMD water, 3 runs (67 to 73 atoms): 1,124 to 1,294 s each on 32 vCPUs (AMD EPYC).", "vibrations with outer waters by B3LYP-D4 in C-PCM water, in PySCF, 12 runs (48 to 73 atoms): 1,394 to 6,258 s each on 32 vCPUs (AMD EPYC, Intel Xeon).", "relaxation with outer waters by B3LYP-D4 in C-PCM water, in PySCF, 3 runs (48 atoms): 734 to 1,024 s each on 16 vCPUs (AMD EPYC).", "def2-TZVPD single points in PySCF, in three functionals in SMD water, 3 runs (48 atoms): 549 to 678 s each on 16 vCPUs (AMD EPYC).", "vibrations by B3LYP-D4 in C-PCM water, in PySCF (37 atoms): 957 s on 32 vCPUs (AMD EPYC)."]}